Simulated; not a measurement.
{"series": "the step X–H → H in one of that atom's back bonds (X is the site's own atom), at the dangling bonds in a stack of SiO₂ on Si(001) (model 3)", "what_changes": "the site", "about": "These values are gathered from the members' own records, and the series may have further members that aren't given here. A pair of members is compared in the methods that have both. The methods disagree on it if two put it in opposite orders, each by more than any stated margin, and it's otherwise too close to tell if one is within that margin. Signs are counted likewise. A percentage is null where the mean size is within the margin. Agreement between methods doesn't show that they're right.", "quantities": [{"quantity": "the barrier from the start, in eV", "methods_and_checks": ["Plane-wave PAW DFT, with waves that fade out about a cutoff of 510 eV and end at 561, the one k-point (¼, ¼, ¼) and 0.01 eV of Gaussian smearing. A learned potential proposed each route, and r²SCAN and HSE06 each relaxed its ends and its elastic band, unless a member's note says otherwise. The other hybrids are single points on HSE06's path, and the other functionals on r²SCAN's. Each member has its own lowest route, so the partner atoms can differ, as well as what the series changes. A route has a start and an end. Each is this route's own local minimum, with the reactants or the products side by side, and their lowest form can lie well under it. Against 10 measured activation energies of H₂'s reaction with dangling bonds and of the H's loss, with zero-point terms, HSE06 was 0.35 eV off on average (16% of their size). That missed our marks, but beat predicting no change between like cases. The others' mean misses were: HISS 0.36 eV (17%), r²SCAN 0.39 eV (18%). At the Si and Ge of a channel, its barriers counted from H₂ in the gas were on average 0.33 eV too low (21%), and its energies to free an H atom 0.48 eV too high (18%). Some of the measured barriers count from H₂ dissolved in the oxide, which could move that first error by 0.1 eV (6%) either way. Those are all in Si, SiGe, SiC or SiO₂, and no other material's, passivant's or step's energy was checked. On SiO₂ on Si(001) (model 3): The disorder of so small a cell leaves a built-in field of about 0.5 V/nm in the film, in HSE06, which shifts its levels with depth."], "members": [{"member": "a dangling bond on Si, backed by three Si (a model of the Pb1 centre), at H109, 1.0 Å into the Si from interface 1, Si(001) under SiO₂", "HSE06": 1.94, "HISS": 2.1, "r²SCAN": 1.91, "RPBE": 1.8}, {"member": "a dangling bond on Si, backed by two Si and one O, at H111, 0.7 Å into the Si from interface 2, Si(001) under SiO₂", "HSE06": 1.96, "HISS": 2.18, "r²SCAN": 1.87, "RPBE": 1.75}], "agreement": {"margin": 0.05, "all methods": {"on_each_member's_sign": {"agree": 2, "disagree": 0}, "on_each_pair's_order": {"agree": 0, "disagree": 0, "too_close_to_tell": 1}}, "HISS against HSE06": {"on_each_member's_sign": {"agree": 2, "disagree": 0}, "on_each_pair's_order": {"agree": 0, "disagree": 0, "too_close_to_tell": 1}, "mean_difference": 0.19, "mean_absolute_difference_as_percent_of_the_mean_size": 9.7, "mean_absolute_difference_in_changes_between_members_as_percent_of_their_mean_size": null}, "r²SCAN against HSE06": {"on_each_member's_sign": {"agree": 2, "disagree": 0}, "on_each_pair's_order": {"agree": 0, "disagree": 0, "too_close_to_tell": 1}, "mean_difference": -0.06, "mean_absolute_difference_as_percent_of_the_mean_size": 3.1, "mean_absolute_difference_in_changes_between_members_as_percent_of_their_mean_size": null}, "RPBE against HSE06": {"on_each_member's_sign": {"agree": 2, "disagree": 0}, "on_each_pair's_order": {"agree": 0, "disagree": 0, "too_close_to_tell": 1}, "mean_difference": -0.175, "mean_absolute_difference_as_percent_of_the_mean_size": 9.0, "mean_absolute_difference_in_changes_between_members_as_percent_of_their_mean_size": null}}}, {"quantity": "the reverse barrier, in eV", "methods_and_checks": ["Plane-wave PAW DFT, with waves that fade out about a cutoff of 510 eV and end at 561, the one k-point (¼, ¼, ¼) and 0.01 eV of Gaussian smearing. A learned potential proposed each route, and r²SCAN and HSE06 each relaxed its ends and its elastic band, unless a member's note says otherwise. The other hybrids are single points on HSE06's path, and the other functionals on r²SCAN's. Each member has its own lowest route, so the partner atoms can differ, as well as what the series changes. A route has a start and an end. Each is this route's own local minimum, with the reactants or the products side by side, and their lowest form can lie well under it. Against 10 measured activation energies of H₂'s reaction with dangling bonds and of the H's loss, with zero-point terms, HSE06 was 0.35 eV off on average (16% of their size). That missed our marks, but beat predicting no change between like cases. The others' mean misses were: HISS 0.36 eV (17%), r²SCAN 0.39 eV (18%). At the Si and Ge of a channel, its barriers counted from H₂ in the gas were on average 0.33 eV too low (21%), and its energies to free an H atom 0.48 eV too high (18%). Some of the measured barriers count from H₂ dissolved in the oxide, which could move that first error by 0.1 eV (6%) either way. Those are all in Si, SiGe, SiC or SiO₂, and no other material's, passivant's or step's energy was checked. On SiO₂ on Si(001) (model 3): The disorder of so small a cell leaves a built-in field of about 0.5 V/nm in the film, in HSE06, which shifts its levels with depth."], "members": [{"member": "a dangling bond on Si, backed by three Si (a model of the Pb1 centre), at H109, 1.0 Å into the Si from interface 1, Si(001) under SiO₂", "HSE06": 0.05, "HISS": 0.1, "r²SCAN": 0.04, "RPBE": 0.03}, {"member": "a dangling bond on Si, backed by two Si and one O, at H111, 0.7 Å into the Si from interface 2, Si(001) under SiO₂", "HSE06": 0.06, "HISS": 0.1, "r²SCAN": 0.04, "RPBE": 0.04}], "agreement": {"margin": 0.05, "all methods": {"on_each_member's_sign": {"agree": 0, "disagree": 0, "too_close_to_tell": 2}, "on_each_pair's_order": {"agree": 0, "disagree": 0, "too_close_to_tell": 1}}, "HISS against HSE06": {"on_each_member's_sign": {"agree": 1, "disagree": 0, "too_close_to_tell": 1}, "on_each_pair's_order": {"agree": 0, "disagree": 0, "too_close_to_tell": 1}, "mean_difference": 0.045, "mean_absolute_difference_as_percent_of_the_mean_size": 81.8, "mean_absolute_difference_in_changes_between_members_as_percent_of_their_mean_size": null}, "r²SCAN against HSE06": {"on_each_member's_sign": {"agree": 0, "disagree": 0, "too_close_to_tell": 2}, "on_each_pair's_order": {"agree": 0, "disagree": 0, "too_close_to_tell": 1}, "mean_difference": -0.015, "mean_absolute_difference_as_percent_of_the_mean_size": 27.3, "mean_absolute_difference_in_changes_between_members_as_percent_of_their_mean_size": null}, "RPBE against HSE06": {"on_each_member's_sign": {"agree": 0, "disagree": 0, "too_close_to_tell": 2}, "on_each_pair's_order": {"agree": 0, "disagree": 0, "too_close_to_tell": 1}, "mean_difference": -0.02, "mean_absolute_difference_as_percent_of_the_mean_size": 36.4, "mean_absolute_difference_in_changes_between_members_as_percent_of_their_mean_size": null}}}, {"quantity": "the reaction energy, in eV", "methods_and_checks": ["Plane-wave PAW DFT, with waves that fade out about a cutoff of 510 eV and end at 561, the one k-point (¼, ¼, ¼) and 0.01 eV of Gaussian smearing. A learned potential proposed each route, and r²SCAN and HSE06 each relaxed its ends and its elastic band, unless a member's note says otherwise. The other hybrids are single points on HSE06's path, and the other functionals on r²SCAN's. Each member has its own lowest route, so the partner atoms can differ, as well as what the series changes. A route has a start and an end. Each is this route's own local minimum, with the reactants or the products side by side, and their lowest form can lie well under it. Against 10 measured activation energies of H₂'s reaction with dangling bonds and of the H's loss, with zero-point terms, HSE06 was 0.35 eV off on average (16% of their size). That missed our marks, but beat predicting no change between like cases. The others' mean misses were: HISS 0.36 eV (17%), r²SCAN 0.39 eV (18%). At the Si and Ge of a channel, its barriers counted from H₂ in the gas were on average 0.33 eV too low (21%), and its energies to free an H atom 0.48 eV too high (18%). Some of the measured barriers count from H₂ dissolved in the oxide, which could move that first error by 0.1 eV (6%) either way. Those are all in Si, SiGe, SiC or SiO₂, and no other material's, passivant's or step's energy was checked. On SiO₂ on Si(001) (model 3): The disorder of so small a cell leaves a built-in field of about 0.5 V/nm in the film, in HSE06, which shifts its levels with depth."], "members": [{"member": "a dangling bond on Si, backed by three Si (a model of the Pb1 centre), at H109, 1.0 Å into the Si from interface 1, Si(001) under SiO₂", "HSE06": 1.89, "HISS": 2.0, "r²SCAN": 1.87, "RPBE": 1.78}, {"member": "a dangling bond on Si, backed by two Si and one O, at H111, 0.7 Å into the Si from interface 2, Si(001) under SiO₂", "HSE06": 1.89, "HISS": 2.08, "r²SCAN": 1.83, "RPBE": 1.72}], "agreement": {"margin": 0.05, "all methods": {"on_each_member's_sign": {"agree": 2, "disagree": 0}, "on_each_pair's_order": {"agree": 0, "disagree": 1}}, "HISS against HSE06": {"on_each_member's_sign": {"agree": 2, "disagree": 0}, "on_each_pair's_order": {"agree": 0, "disagree": 0, "too_close_to_tell": 1}, "mean_difference": 0.15, "mean_absolute_difference_as_percent_of_the_mean_size": 7.9, "mean_absolute_difference_in_changes_between_members_as_percent_of_their_mean_size": null}, "r²SCAN against HSE06": {"on_each_member's_sign": {"agree": 2, "disagree": 0}, "on_each_pair's_order": {"agree": 0, "disagree": 0, "too_close_to_tell": 1}, "mean_difference": -0.04, "mean_absolute_difference_as_percent_of_the_mean_size": 2.1, "mean_absolute_difference_in_changes_between_members_as_percent_of_their_mean_size": null}, "RPBE against HSE06": {"on_each_member's_sign": {"agree": 2, "disagree": 0}, "on_each_pair's_order": {"agree": 0, "disagree": 0, "too_close_to_tell": 1}, "mean_difference": -0.14, "mean_absolute_difference_as_percent_of_the_mean_size": 7.4, "mean_absolute_difference_in_changes_between_members_as_percent_of_their_mean_size": null}}}, {"quantity": "the top's height over the separated reactants, with the site neutral, any molecule in the gas and any carrier at the band edge of Si, in eV", "methods_and_checks": ["Plane-wave PAW DFT, with waves that fade out about a cutoff of 510 eV and end at 561, the one k-point (¼, ¼, ¼) and 0.01 eV of Gaussian smearing. A learned potential proposed each route, and r²SCAN and HSE06 each relaxed its ends and its elastic band, unless a member's note says otherwise. The other hybrids are single points on HSE06's path, and the other functionals on r²SCAN's. Each member has its own lowest route, so the partner atoms can differ, as well as what the series changes. A route has a start and an end. Each is this route's own local minimum, with the reactants or the products side by side, and their lowest form can lie well under it. Against 10 measured activation energies of H₂'s reaction with dangling bonds and of the H's loss, with zero-point terms, HSE06 was 0.35 eV off on average (16% of their size). That missed our marks, but beat predicting no change between like cases. The others' mean misses were: HISS 0.36 eV (17%), r²SCAN 0.39 eV (18%). At the Si and Ge of a channel, its barriers counted from H₂ in the gas were on average 0.33 eV too low (21%), and its energies to free an H atom 0.48 eV too high (18%). Some of the measured barriers count from H₂ dissolved in the oxide, which could move that first error by 0.1 eV (6%) either way. Those are all in Si, SiGe, SiC or SiO₂, and no other material's, passivant's or step's energy was checked. On SiO₂ on Si(001) (model 3): The disorder of so small a cell leaves a built-in field of about 0.5 V/nm in the film, in HSE06, which shifts its levels with depth."], "members": [{"member": "a dangling bond on Si, backed by three Si (a model of the Pb1 centre), at H109, 1.0 Å into the Si from interface 1, Si(001) under SiO₂", "HSE06": 1.94, "HISS": 2.1, "r²SCAN": 1.91, "RPBE": 1.8}, {"member": "a dangling bond on Si, backed by two Si and one O, at H111, 0.7 Å into the Si from interface 2, Si(001) under SiO₂", "HSE06": 1.96, "HISS": 2.18, "r²SCAN": 1.87, "RPBE": 1.75}], "agreement": {"margin": 0.05, "all methods": {"on_each_member's_sign": {"agree": 2, "disagree": 0}, "on_each_pair's_order": {"agree": 0, "disagree": 0, "too_close_to_tell": 1}}, "HISS against HSE06": {"on_each_member's_sign": {"agree": 2, "disagree": 0}, "on_each_pair's_order": {"agree": 0, "disagree": 0, "too_close_to_tell": 1}, "mean_difference": 0.19, "mean_absolute_difference_as_percent_of_the_mean_size": 9.7, "mean_absolute_difference_in_changes_between_members_as_percent_of_their_mean_size": null}, "r²SCAN against HSE06": {"on_each_member's_sign": {"agree": 2, "disagree": 0}, "on_each_pair's_order": {"agree": 0, "disagree": 0, "too_close_to_tell": 1}, "mean_difference": -0.06, "mean_absolute_difference_as_percent_of_the_mean_size": 3.1, "mean_absolute_difference_in_changes_between_members_as_percent_of_their_mean_size": null}, "RPBE against HSE06": {"on_each_member's_sign": {"agree": 2, "disagree": 0}, "on_each_pair's_order": {"agree": 0, "disagree": 0, "too_close_to_tell": 1}, "mean_difference": -0.175, "mean_absolute_difference_as_percent_of_the_mean_size": 9.0, "mean_absolute_difference_in_changes_between_members_as_percent_of_their_mean_size": null}}}]}